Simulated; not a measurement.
{"formula": "TiOBr", "space_group": "Pmmn", "property": "magnetic ordering temperature, exchange couplings and magnons", "method": {"name": "r²SCAN+U+rVV10 (U = 1.4 eV on Ti) fit to collinear orders' energies, with a classical Monte Carlo", "program": "The DFT code and UppASD 6.0.2", "known_error": "On oxides and fluorides with a U it was mostly too low, and came within a quarter of the measured ordering temperature for 7 of 9 in our first test but only 1 of 11 in a second, where it gave 0.1 to 2 times the measured one, and it was far too high for a ferromagnetic iodide."}, "notes": ["These values belong to the calculated collinear order, which may well not be the real one, and another order would have others.", "The couplings are from the energies of collinear orders, with the relaxed crystal held. 19 runs were made, in cells of up to 24 atoms. The k-meshes have 20 to 80 points.", "The model leaves out anisotropy, which can hold a collinear order against a small gain.", "The Curie–Weiss temperature is much rougher than an ordering temperature, and can have the wrong sign where couplings compete.", "A coupling's neighbours are the number of such pairs that an atom of its first site has, on average.", "With the same couplings, quantum spins S would have mean-field and Curie–Weiss temperatures (S + 1)/S times as large as these classical ones.", "With a U the couplings and magnons may still be too strong. Classical spins order too low, which can hide that in the temperature.", "The remaining notes are on the crystal's structure and ground state.", "r²SCAN+U+rVV10 can choose the wrong magnetic order, or give one to a crystal that really has none.", "A U can give moments to a compound with one d electron that really has none, as it does the metal SrVO₃, and VO₂, whose ions really pair."], "caution": "Some of these results are doubtful; see the notes after them.", "structure": {"origin_choice": 2, "cell": {"a": 3.522, "b": 3.777, "c": 8.505}, "sites": [["Ti", "2a", 0.25, 0.25, 0.1106], ["O", "2b", 0.25, 0.75, 0.0495], ["Br", "2b", 0.25, 0.75, 0.6706]], "relaxed_in": "r²SCAN+U+rVV10 (U = 1.4 eV on Ti)", "starting_structure": "a measured one from the Crystallography Open Database"}, "values": {"neel_temperature_K": null, "mean_field_temperature_K": null, "curie_weiss_temperature_K": -23, "model_keeps_the_order": false, "magnon_bandwidth_meV": null, "mean_spins_with_what_they_induce_μB": {"Ti": 1.0}, "chief_couplings": [{"pair": "Ti–Ti", "distance_Å": 3.2, "neighbours": 4, "spins": "half opposed", "J_meV": 0.82}, {"pair": "Ti–Ti", "distance_Å": 3.52, "neighbours": 2, "spins": "opposed", "J_meV": -5.16}, {"pair": "Ti–Ti", "distance_Å": 3.78, "neighbours": 2, "spins": "parallel", "J_meV": 0.56}, {"pair": "Ti–Ti", "distance_Å": 5.16, "neighbours": 4, "spins": "opposed", "J_meV": 0.01}, {"pair": "Ti–Ti", "distance_Å": 5.92, "neighbours": 4, "spins": "half opposed", "J_meV": 0.06}, {"pair": "Ti–Ti", "distance_Å": 6.22, "neighbours": 4, "spins": "half opposed", "J_meV": 0.04}, {"pair": "Ti–Ti", "distance_Å": 7.04, "neighbours": 2, "spins": "parallel", "J_meV": -0.25}, {"pair": "Ti–Ti", "distance_Å": 7.11, "neighbours": 4, "spins": "half opposed", "J_meV": 0.01}]}, "ground_state": {"method": "r²SCAN+U+rVV10", "program": "dft", "energy_above_hull_meV_per_atom": 0, "magnetic_order": "antiferromagnetic"}, "notes_on_the_results": {"notes": ["They are fitted to E = −Σ J e·e over pairs of unit vectors, so a positive J favours parallel spins. There are 8 couplings, out to 7.1 Å, which take in those of longer bonds. The fit misses the energies by 0.02 meV per spin, where those energies span 12 meV per spin.", "All of one atom's couplings add up to: Ti +10.9 meV. In such a sum each counts as positive where it favours this order. In the model, parallel spins lie 8.4 meV per spin above this order, with the structure held.", "Cooled in UppASD, the model ends in a spiral or canted state, 0.06 meV per spin below this order. That gain is 1.0% of the cooled state's energy. In that state the Ti–Ti pairs at 3.20 Å that are opposed in this order have a mean cosine of +0.09, and the Ti–Ti pairs at 3.20 Å that are parallel in this order have a mean cosine of +0.09.", "In a classical Monte Carlo (UppASD) the cooled state orders at 11 K, against 42 K in mean field. Since that state isn't the collinear order that was calculated, neither of its temperatures is given as a value. In one direction its order has next to no stiffness, since its layers or chains are hardly coupled or since couplings cancel, and a lone layer or chain of such spins never quite orders. So the Monte Carlo's figure is only an estimate: the temperature at which the order spreads across the finite sample that was simulated, or across one of its layers. Whether and where the real crystal orders would depend on its anisotropy and on quantum fluctuations, which are left out."]}, "run_times": {"this_property": ["r²SCAN+U+rVV10 single point, 14 runs (spin-polarised): from 5 s (6 atoms, 80 k-points) to 27 s (24 atoms, 20 k-points) on 4 vCPUs (AMD EPYC), summing to 2.9 min.", "r²SCAN+U+rVV10 single point, 5 runs (24 atoms, spin-polarised): from 7 s (24 k-points) to 11 s (20 k-points) on 16 vCPUs (AMD EPYC), summing to 46 s.", "UppASD, classical Heisenberg Monte Carlo temperature scan with the model's ground state (4 spins and 52 couplings per cell, supercells of some thousands of spins): 40 s on 16 vCPUs (AMD EPYC).", "Together these used 35 vCPU-minutes."]}}